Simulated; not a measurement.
{"formula": "LaAg2", "space_group": "Imma", "property": "surface energy and work function", "of": {"face": "(1 0 1)", "termination": "2 Ag, with La at 1.25 Å beneath it as cut"}, "method": {"name": "r²SCAN on a slab", "program": "dft", "known_error": "In our r²SCAN tests, work functions were 0.2 eV too low on average and up to 0.7 (37 faces of 16 crystals), and five elements' mean surface energies within 21% of measurement; compounds' are untested."}, "notes": ["The surface stress is rough: in our test on one face of a metal, it went from 0.8 to 1.9 N/m with the mesh and the thickness.", "The cut breaks 22.7 La–Ag (3.29 to 3.40 Å) and 11.3 Ag–Ag (2.78 to 2.80 Å) bonds per nm², for the two new faces together.", "The slab is bare and stoichiometric. A learned potential (PET-OMat) chose its cut and starting positions, from which r²SCAN relaxed it. A reconstruction may have been missed, and no other thickness was tried."], "caution": "The crystal's structure or ground state is in some doubt; see the notes after the results.", "values": {"surface_energy_J_per_m2": 1.06, "work_function_eV": 3.95, "tensile_surface_stress_averaged_over_directions_N_per_m": 0.6, "outer_atoms_move_out_from_slab_middle_A": {"Ag": -0.01}}, "structure": {"cell": {"a": 4.805, "b": 7.388, "c": 8.253}, "sites": [["La", "4e", 0, 0.25, 0.0338], ["Ag", "8h", 0, 0.0414, 0.6653]], "relaxed_in": "r²SCAN", "starting_structure": "a calculated one from the Materials Project", "slab": {"atoms": 24, "thickness_A": 16.6, "surface_cell": {"a": 6.04, "b": 6.04, "gamma": 104.5}}}, "ground_state": {"method": "r²SCAN", "program": "dft", "energy_above_hull_meV_per_atom": 0, "magnetic_order": "none"}, "notes_on_the_results": {"notes": ["The remaining notes are on the crystal's structure and ground state.", "Learned potentials relaxed some other structures of this formula and put them higher, and DFT didn't calculate them, so one may still be lower."]}, "run_times": {"this_property": ["The learned potential PET-OMat, first guess at the structure, which DFT may not use (6 atoms): 10 s on 4 vCPUs (AMD EPYC).", "The learned potential PET-OMat, screening and relaxations of candidate slabs, 3 runs (at most 112 atoms): from 29 s (1 face) to 97 s (12 faces) on 16 vCPUs, summing to 2.6 min.", "r²SCAN relaxation in a fixed cell, 5 runs (cell with vacuum): from 25 s (18 atoms, 64 k-points, 4 steps) to 46 s (24 atoms, 40 k-points, 5 steps) on 16 vCPUs (AMD EPYC), summing to 2.9 min.", "r²SCAN single point, 7 runs: from 14 s (6 atoms, 12×12×12 k-mesh) to 56 s (24 atoms, 96 k-points, cell with vacuum) on 16 vCPUs (AMD EPYC), summing to 3.8 min.", "r²SCAN single point (6 atoms, 1,296 k-points): 52 s on 4 vCPUs (AMD EPYC).", "Together these used 2.5 vCPU-hours.", "These runs were for 5 cuts of its faces together."]}}